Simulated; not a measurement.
{"formula": "Rh2Al5", "space_group": "P6_3/mmc", "property": "core-level shift in X-ray photoemission", "of": {"line": "Al 2p", "reference": "aluminium, in space group 225"}, "method": {"name": "r²SCAN without spin–orbit coupling, with a core electron lifted to the Fermi level on one atom in a supercell of 28 atoms, and the valence electrons relaxed (ΔSCF). Our own script subtracts the reference crystal's result", "program": "VASP 6.6.1", "known_error": "In our tests on 43 lines of metals it missed the measured shifts by 0.3 eV on average, and Pd's and Pt's in intermetallics were about 0.6 too high."}, "notes": ["The sites of Al are numbered as the structure lists them, and a value without a site is the mean over its atoms.", "A positive shift is a higher binding energy than the reference's. The initial-state part is from the level's depth in the ground state, and the screening part is positive where the hole is screened less well than in the reference. Satellites, vibrations and surfaces are left out.", "The level's depth is from the crystal's own cell, and the screening part from two runs of the supercell with the same settings, with the hole and without. There the hole's atom is a species of its own, and the others may have softer PAW files.", "The reference was calculated at its measured structure."], "structure": {"cell": {"a": 7.898, "c": 7.837}, "sites": [["Rh", "2c", "1/3", "2/3", 0.25], ["Rh", "6h", 0.8702, 0.7404, 0.25], ["Al", "2a", 0, 0, 0], ["Al", "6h", 0.5282, 0.0564, 0.25], ["Al", "12k", 0.192, 0.384, 0.0596]], "relaxed_in": "r²SCAN", "starting_structure": "a calculated one from the Materials Project"}, "values": {"binding_energy_from_the_fermi_level_eV": 72.86, "binding_energy_shift_eV": 0.16, "initial_state_part_eV": -0.18, "screening_part_eV": 0.35, "binding_energy_from_the_fermi_level_by_site_eV": {"Al1": 72.81, "Al2": 72.9, "Al3": 72.86}, "binding_energy_shift_by_site_eV": {"Al1": 0.11, "Al2": 0.2, "Al3": 0.16}, "initial_state_part_by_site_eV": {"Al1": -0.42, "Al2": -0.1, "Al3": -0.19}, "screening_part_by_site_eV": {"Al1": 0.53, "Al2": 0.3, "Al3": 0.34}, "counted_from": "the Fermi level", "reference_counted_from": "the Fermi level"}, "ground_state": {"method": "r²SCAN", "program": "our DFT code", "energy_above_hull_meV_per_atom": 0, "magnetic_order": "none"}, "run_times": {"this_property": ["VASP, r²SCAN ground state with its core levels, 2 runs: 12 s (1 atom, 23×23×23 k-mesh) and 7.8 min (28 atoms, 7×7×7 k-mesh) on 16 vCPUs.", "VASP, r²SCAN ΔSCF core-level binding energy from a ground state and a core-hole run, 4 runs (4×4×4 k-mesh): from 77 s (27 atoms) to 2.7 min (28 atoms) on 16 vCPUs, summing to 8.4 min.", "Together these used 4.4 vCPU-hours.", "Its runs, timed or not, include those on its reference."]}}